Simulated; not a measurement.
{"series": "Responses to fields and strains: Fluorite oxides with 2 Ca on cation sites and 2 anion vacancies, in a cell of 32 formula units, as a (001) film at 0% strain", "what_changes": "the host", "about": "These values are gathered from the members' own records, and the series may have further members that aren't given here. A pair of members is compared in the methods that have both. The methods disagree on it if two put it in opposite orders, each by more than any stated margin, and it's otherwise too close to tell if one is within that margin. Signs are counted likewise. A percentage is null where the mean size is within the margin. Agreement between methods doesn't show that they're right.", "quantities": [{"quantity": "the polar phase's static permittivity normal to the film", "methods_and_checks": ["DFT, for one domain at 0 K, from structures that the learned potential PET-MAD proposed. Each functional has its own relaxations. Against measurements, the static permittivity of stress-free cells in r²SCAN+rVV10 had errors of −31 to +145% (8 values) in HfO2 and its alloys and −11 to +27% (6 values) in ZrO2 and its alloys."], "members": [{"member": "Hf0.5Zr0.5O2", "r²SCAN+rVV10": 25.1, "r²SCAN": 25.7, "PBEsol": 25.9, "LDA": 25.1}, {"member": "HfO2", "r²SCAN+rVV10": 21.9, "r²SCAN": 22.6, "PBEsol": 22.9, "LDA": 21.7}, {"member": "ZrO2", "note": "In every method the polar cell lies 41 to 42% of the way from the pure phase to the tetragonal phase, so its piezoelectric constants can be far from an undistorted one's.", "r²SCAN+rVV10": 38.8, "r²SCAN": 39.1, "PBEsol": 38.7}], "agreement": {"margin": 0.4, "all methods": {"on_each_member's_sign": {"agree": 3, "disagree": 0}, "on_each_pair's_order": {"agree": 3, "disagree": 0}}, "r²SCAN against r²SCAN+rVV10": {"on_each_member's_sign": {"agree": 3, "disagree": 0}, "on_each_pair's_order": {"agree": 3, "disagree": 0}, "mean_difference": 0.533, "mean_absolute_difference_as_percent_of_the_mean_size": 1.9, "mean_absolute_difference_in_changes_between_members_as_percent_of_their_mean_size": 2.4}, "PBEsol against r²SCAN+rVV10": {"on_each_member's_sign": {"agree": 3, "disagree": 0}, "on_each_pair's_order": {"agree": 3, "disagree": 0}, "mean_difference": 0.567, "mean_absolute_difference_as_percent_of_the_mean_size": 2.2, "mean_absolute_difference_in_changes_between_members_as_percent_of_their_mean_size": 6.5}, "LDA against r²SCAN+rVV10": {"on_each_member's_sign": {"agree": 2, "disagree": 0}, "on_each_pair's_order": {"agree": 1, "disagree": 0}, "mean_difference": -0.1, "mean_absolute_difference_as_percent_of_the_mean_size": 0.4, "mean_absolute_difference_in_changes_between_members_as_percent_of_their_mean_size": 6.2}}}, {"quantity": "the polar phase's e33, in C/m²", "methods_and_checks": ["DFT, for one domain at 0 K, from structures that the learned potential PET-MAD proposed. Each functional has its own relaxations. Signs are for an axis along the polarisation, as counted from the fluorite structure. This quantity wasn't checked against measurements in HfO2 or ZrO2."], "members": [{"member": "Hf0.5Zr0.5O2", "r²SCAN": -1.02, "PBEsol": -1.11, "LDA": -1.3}, {"member": "HfO2", "r²SCAN": -1.06, "PBEsol": -1.11, "LDA": -1.24}, {"member": "ZrO2", "note": "In every method the polar cell lies 41 to 42% of the way from the pure phase to the tetragonal phase, so its piezoelectric constants can be far from an undistorted one's.", "r²SCAN": 0.16, "PBEsol": 0.17}]}, {"quantity": "the polar phase's d33 with its plane clamped, in pm/V", "methods_and_checks": ["DFT, for one domain at 0 K, from structures that the learned potential PET-MAD proposed. Each functional has its own relaxations. Signs are for an axis along the polarisation, as counted from the fluorite structure. This quantity wasn't checked against measurements in HfO2 or ZrO2."], "members": [{"member": "Hf0.5Zr0.5O2", "r²SCAN": -2.73, "LDA": -3.44}, {"member": "HfO2", "r²SCAN": -2.74, "PBEsol": -3.0, "LDA": -3.23}, {"member": "ZrO2", "note": "In every method the polar cell lies 41 to 42% of the way from the pure phase to the tetragonal phase, so its piezoelectric constants can be far from an undistorted one's.", "r²SCAN": 0.45, "PBEsol": 0.48}]}, {"quantity": "the tetragonal phase's static permittivity normal to the film, with its fourfold axis in the film's plane", "methods_and_checks": ["DFT, for one domain at 0 K, from structures that the learned potential PET-MAD proposed. Each functional has its own relaxations. Against measurements, the static permittivity of stress-free cells in r²SCAN+rVV10 had errors of −31 to +145% (8 values) in HfO2 and its alloys and −11 to +27% (6 values) in ZrO2 and its alloys."], "members": [{"member": "Hf0.5Zr0.5O2", "note": "In every method the tetragonal cell has distorted with the cell's own period, and only 40 to 44% of the Hf and Zr that could have eight bonds keep them. That can halve its permittivity.", "r²SCAN+rVV10": 37.2, "r²SCAN": 41.4, "PBEsol": 38.0, "LDA": 33.7}, {"member": "HfO2", "note": "In every method the tetragonal cell has distorted with the cell's own period, and only 31 to 36% of the Hf and Zr that could have eight bonds keep them. That can halve its permittivity.", "r²SCAN+rVV10": 26.8, "r²SCAN": 28.1, "PBEsol": 28.6, "LDA": 27.0}], "agreement": {"margin": 0.3, "all methods": {"on_each_member's_sign": {"agree": 2, "disagree": 0}, "on_each_pair's_order": {"agree": 1, "disagree": 0}}, "r²SCAN against r²SCAN+rVV10": {"on_each_member's_sign": {"agree": 2, "disagree": 0}, "on_each_pair's_order": {"agree": 1, "disagree": 0}, "mean_difference": 2.75, "mean_absolute_difference_as_percent_of_the_mean_size": 8.6, "mean_absolute_difference_in_changes_between_members_as_percent_of_their_mean_size": 27.9}, "PBEsol against r²SCAN+rVV10": {"on_each_member's_sign": {"agree": 2, "disagree": 0}, "on_each_pair's_order": {"agree": 1, "disagree": 0}, "mean_difference": 1.3, "mean_absolute_difference_as_percent_of_the_mean_size": 4.1, "mean_absolute_difference_in_changes_between_members_as_percent_of_their_mean_size": 9.6}, "LDA against r²SCAN+rVV10": {"on_each_member's_sign": {"agree": 2, "disagree": 0}, "on_each_pair's_order": {"agree": 1, "disagree": 0}, "mean_difference": -1.65, "mean_absolute_difference_as_percent_of_the_mean_size": 5.8, "mean_absolute_difference_in_changes_between_members_as_percent_of_their_mean_size": 35.6}}}, {"quantity": "the monoclinic phase's static permittivity normal to the film, with its long axis (when stress-free) along the film's normal and its twofold axis in the film's plane", "methods_and_checks": ["DFT, for one domain at 0 K, from structures that the learned potential PET-MAD proposed. Each functional has its own relaxations. Against measurements, the static permittivity of stress-free cells in r²SCAN+rVV10 had errors of −31 to +145% (8 values) in HfO2 and its alloys and −11 to +27% (6 values) in ZrO2 and its alloys."], "members": [{"member": "Hf0.5Zr0.5O2", "r²SCAN+rVV10": 15.4, "r²SCAN": 15.9, "PBEsol": 16.1, "LDA": 15.1}, {"member": "HfO2", "r²SCAN+rVV10": 14.7, "r²SCAN": 15.1, "PBEsol": 15.4, "LDA": 14.5}, {"member": "ZrO2", "r²SCAN+rVV10": 16.4, "r²SCAN": 16.8, "PBEsol": 17.0}], "agreement": {"margin": 0.2, "all methods": {"on_each_member's_sign": {"agree": 3, "disagree": 0}, "on_each_pair's_order": {"agree": 3, "disagree": 0}}, "r²SCAN against r²SCAN+rVV10": {"on_each_member's_sign": {"agree": 3, "disagree": 0}, "on_each_pair's_order": {"agree": 3, "disagree": 0}, "mean_difference": 0.433, "mean_absolute_difference_as_percent_of_the_mean_size": 2.8, "mean_absolute_difference_in_changes_between_members_as_percent_of_their_mean_size": 5.9}, "PBEsol against r²SCAN+rVV10": {"on_each_member's_sign": {"agree": 3, "disagree": 0}, "on_each_pair's_order": {"agree": 3, "disagree": 0}, "mean_difference": 0.667, "mean_absolute_difference_as_percent_of_the_mean_size": 4.3, "mean_absolute_difference_in_changes_between_members_as_percent_of_their_mean_size": 5.9}, "LDA against r²SCAN+rVV10": {"on_each_member's_sign": {"agree": 2, "disagree": 0}, "on_each_pair's_order": {"agree": 1, "disagree": 0}, "mean_difference": -0.25, "mean_absolute_difference_as_percent_of_the_mean_size": 1.7, "mean_absolute_difference_in_changes_between_members_as_percent_of_their_mean_size": 14.3}}}]}